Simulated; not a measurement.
{"formula": "Ba4La2Cu6O13", "space_group": "Fmmm", "property": "electronic permittivity and Born charges", "method": {"name": "HSE06 perturbation theory, with the ions held, on the structure from r²SCAN, in its magnetic order", "program": "dft", "known_error": "In our tests of HSE06 on 15 magnetic insulators, beside four in which it gave no value or didn't finish, the electronic permittivity was typically 6% from the measured one, and no crystal's mean error was much over 10%, except in two compounds of Eu, whose values were 20 and 51% too high."}, "notes": ["The indices and the reflectance, at normal incidence, hold well below the gap and above the vibrations, and the polarisability is by Clausius and Mossotti's relation. A single permittivity is a mean over directions, and the single index and the reflectance follow from the mean electronic permittivity. The principal indices are listed lowest first, and the birefringence is their spread.", "Tensors have x along a and y in the plane of a and b, and a Born tensor is that of the atom at its site's listed position, with a row for each direction of the field. An element's sites are numbered in the structure's order.", "The structure's stability wasn't tested in HSE06.", "The remaining notes are on the crystal's structure and ground state.", "r²SCAN binds monovalent Cu in oxides too weakly against divalent Cu and the metal, by about 0.1 eV for each Cu atom in our test against measurement. So it makes Cu₂O unstable against CuO and Cu, though the real one is stable.", "r²SCAN can choose the wrong magnetic order, or give one to a crystal that really has none."], "caution": "Some of these results are doubtful; see the notes after them.", "structure": {"cell": {"a": 7.784, "b": 7.907, "c": 23.762}, "sites": [["Ba", "16n", 0.2431, 0, 0.0936], ["La", "8d", 0.25, 0, 0.25], ["Cu", "8h", 0, 0.2375, 0], ["Cu", "16m", 0, 0.2484, 0.3249], ["O", "4a", 0, 0, 0], ["O", "8i", 0, 0, 0.182], ["O", "8i", 0, 0, 0.3156], ["O", "16j", 0.25, 0.25, 0.1834], ["O", "16m", 0, 0.229, 0.4248]], "relaxed_in": "r²SCAN", "starting_structure": "a calculated one from the Materials Project"}, "values": {"electronic_permittivity": 4.85, "refractive_index": 2.2, "principal_refractive_indices": [2.118, 2.16, 2.322], "birefringence": 0.204, "reflectance_below_the_gap": 0.141, "electronic_polarisability_Å3_per_formula_unit": 49.0, "electronic_permittivity_tensor": [[4.67, 0, 0], [0, 5.39, 0], [0, 0, 4.49]], "born_charges_e": [{"site": "Ba", "mean": 2.78, "tensor": [[2.94, 0, 0.11], [0, 2.8, 0], [-0.02, 0, 2.6]]}, {"site": "La", "mean": 4.14, "tensor": [[3.93, 0, -0.05], [0, 3.86, 0], [-0.05, 0, 4.63]]}, {"site": "Cu1", "mean": 1.06, "tensor": [[0.09, 0, 0], [0, 0.24, 0], [0, 0, 2.85]]}, {"site": "Cu2", "mean": 2.1, "tensor": [[2.49, 0, 0], [0, 2.51, 0.14], [0, -0.01, 1.29]]}, {"site": "O1", "mean": -1.28, "tensor": [[-1.45, 0, 0], [0, -0.86, 0], [0, 0, -1.53]]}, {"site": "O2", "mean": -2.44, "tensor": [[-2.28, 0, 0], [0, -2.85, 0], [0, 0, -2.17]]}, {"site": "O3", "mean": -2.47, "tensor": [[-2.32, 0, 0], [0, -2.95, 0], [0, 0, -2.15]]}, {"site": "O4", "mean": -2.41, "tensor": [[-2.89, -0.01, 0], [-0.05, -2.27, 0], [0, 0, -2.07]]}, {"site": "O5", "mean": -2.29, "tensor": [[-1.89, 0, 0], [0, -1.98, -0.61], [0, -0.27, -3.02]]}]}, "ground_state": {"method": "r²SCAN", "program": "dft", "energy_above_hull_meV_per_atom": 2, "magnetic_order": "antiferromagnetic"}, "notes_on_the_results": {"notes": ["For one entry of the Born tensor of the site O1, r²SCAN gives 2.41 e and HSE06 gives −0.86 e. So large a difference is rare in our runs, and either calculation's Born charges may be far off, as may any figure that rests on them.", "Where the gap without exact exchange is narrow or closed, as it is here, HSE06's electronic permittivity can be far off.", "The remaining notes are on the crystal's structure and ground state.", "Without a U, the gap in r²SCAN of a compound with moments on an open d shell can be several times too narrow."]}, "run_times": {"this_property": ["HSE06 single point (25 atoms, 25 k-points, spin-polarised): 2.8 min on 16 vCPUs (Intel Xeon).", "HSE06 DFPT permittivity and Born charges with their ground state (25 atoms, 25 k-points, further k-points of its own for the field's response, spin-polarised): 10 min on 32 vCPUs (Intel Xeon).", "Together these used 6.1 vCPU-hours."]}}